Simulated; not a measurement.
{"formula": "Ba3RuO7", "space_group": "P4/mbm", "property": "electric field gradients and quadrupole couplings", "method": {"name": "r²SCAN", "program": "dft", "known_error": "In our tests on 74 crystals, 83 quadrupole couplings of various elements lay typically 10% from the measured ones, and within 25% four times in five, though small ones can be far off."}, "notes": ["The gradients are for atoms at rest. Vzz is the tensor's principal value of largest size. A coupling is the size of eQVzz/h, for the isotope's tabulated quadrupole moment Q (Stone, IAEA, INDC(NDS)-0833, 2021). A site's number counts its element's sites in the structure's order."], "caution": "Some of these results are doubtful; see the notes after them.", "structure": {"cell": {"a": 7.775, "c": 5.684}, "sites": [["Ba", "2a", 0, 0, 0], ["Ba", "4h", 0.1816, 0.6816, 0.5], ["Ru", "2d", 0, 0.5, 0], ["O", "2b", 0, 0, 0.5], ["O", "4g", 0.1685, 0.6685, 0], ["O", "8k", 0.3821, 0.8821, 0.233]], "relaxed_in": "r²SCAN", "starting_structure": "a calculated one from the Alexandria database"}, "values": {"sites": {"Ba1": {"Vzz_1e21_V_per_m2": -8.0, "asymmetry": 0.0, "isotope": "137Ba", "quadrupole_coupling_size_MHz": 45.6, "highest_NQR_line_MHz": 22.8}, "Ba2": {"Vzz_1e21_V_per_m2": -3.08, "asymmetry": 0.62, "isotope": "137Ba", "quadrupole_coupling_size_MHz": 17.5, "highest_NQR_line_MHz": 9.31}, "Ru": {"Vzz_1e21_V_per_m2": -2.37, "asymmetry": 0.82, "isotope": "101Ru", "quadrupole_coupling_size_MHz": 26.4, "highest_NQR_line_MHz": 7.18}, "O1": {"Vzz_1e21_V_per_m2": -0.79, "asymmetry": 0.0, "Vzz_axis": "along c (towards a neighbouring Ba)", "isotope": "17O", "quadrupole_coupling_size_MHz": 0.488, "highest_NQR_line_MHz": 0.146}, "O2": {"Vzz_1e21_V_per_m2": 2.21, "asymmetry": 0.28, "Vzz_axis": "at right angles to c (towards a neighbouring Ru)", "isotope": "17O", "quadrupole_coupling_size_MHz": 1.37, "highest_NQR_line_MHz": 0.405}, "O3": {"Vzz_1e21_V_per_m2": 1.8, "asymmetry": 0.53, "Vzz_axis": "towards a neighbouring Ru", "isotope": "17O", "quadrupole_coupling_size_MHz": 1.12, "highest_NQR_line_MHz": 0.319}}}, "ground_state": {"method": "r²SCAN", "program": "dft", "energy_above_hull_meV_per_atom": 136, "magnetic_order": "none"}, "notes_on_the_results": {"notes": ["By Löwdin's projections, O1's p orbital along the axis of Vzz holds 1.67 electrons, and the two across it 1.63 each on average; O2's p orbital along the axis of Vzz holds 1.56 electrons, and the two across it 1.60 each on average; O3's p orbital along the axis of Vzz holds 1.57 electrons, and the two across it 1.60 each on average. These counts move charge from anions to cations, so they compare only between sites with like neighbours, and to about 0.03 electron. In our tests an imbalance of under 0.2 electron followed the gradient poorly.", "At Ba1, Ba2 and Ru, a coarser mesh of k-points may change the gradient by up to a quarter, or by 0.04 × 10²¹ V/m² where it is small.", "Where the asymmetry is near 1, Vzz's sign and axis say little.", "The remaining notes are on the crystal's structure and ground state.", "The ground state's bands, in r²SCAN, touch or overlap only slightly, and that functional can close a real gap."]}, "run_times": {"this_property": ["r²SCAN single point with electric field gradients, 2 runs (22 atoms): 11 s (250 k-points) and 18 s (512 k-points) on 16 vCPUs (AMD EPYC).", "r²SCAN single point (22 atoms, 250 k-points): 15 s on 16 vCPUs (AMD EPYC).", "Together these used 12 vCPU-minutes."]}}